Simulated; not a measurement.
{"formula": "Sc6PdAg5", "space_group": "Cmmm", "property": "orbital make-up of the electronic states", "method": {"name": "r²SCAN, with Löwdin's projections of the states", "program": "our DFT code", "known_error": "In our tests on 61 crystals, our DFT code and VASP agreed within 0.05 eV on a centre and 1 point on a share nine times in ten, but another choice of orbitals often changes a share by 10 to 60% of itself, and typically moves a centre by 0.1 eV, or by 0.3 for an early metal's d and 0.7 for a metal's p."}, "notes": ["Our DFT code projects the states on free atoms' orbitals, made orthogonal by Löwdin's method, and our own script averages over energy, so counts and shares are approximate.", "A shell's centre is the mean energy of the middle 80% of its filled states, over all its element's atoms, and its marks are the means around their 10% and 90% points. Its count includes its share of the bonds, so a formally empty shell has one too.", "Energies are from the Fermi level, and states are counted down to −12 eV, or −17 for Sc 3d. A shell may have gaps between its marks, so its centre is a mean and needn't be a level. Weight in a distant band can pull a mark far out, and the centre too.", "Densities of states are of both spins, and are converged to about 5%, except beside narrow peaks and in dips. Those at the Fermi level are averaged over about 0.1 eV, so beside a steep edge they take in its tail.", "The rest of the states lies in shells that aren't named, such as most elements' outer s, or in no orbital, as between the atoms. Most metals' empty p shells aren't projected on, so their neighbours' counts and shares take in part of that weight.", "The d shell of Sc is wide enough to take in part of the neighbours' states, so its weight in the filled states and at the Fermi level can be too high."], "structure": {"cell": {"a": 4.797, "b": 14.39, "c": 6.8}, "sites": [["Sc", "4k", 0, 0, 0.2426], ["Sc", "8n", 0, 0.3371, 0.2469], ["Pd", "2b", 0.5, 0, 0], ["Ag", "2c", 0.5, 0, 0.5], ["Ag", "4i", 0, 0.1704, 0], ["Ag", "4j", 0, 0.1676, 0.5]], "relaxed_in": "r²SCAN", "starting_structure": "a calculated one from the Alexandria database"}, "values": {"filled_shells": {"Sc 3d": {"electrons_per_atom": 1.8, "centre_eV": -1.84, "lower_mark_eV": -5.3, "upper_mark_eV": -0.2}, "Pd 4d": {"electrons_per_atom": 9.3, "centre_eV": -3.54, "lower_mark_eV": -4.2, "upper_mark_eV": -2.7}, "Ag 4d": {"electrons_per_atom": 9.7, "centre_eV": -5.4, "lower_mark_eV": -5.8, "upper_mark_eV": -4.7}}, "states_at_the_fermi_level_per_eV_per_atom": 0.69, "mean_states_per_eV_per_atom_in_ranges_from_the_fermi_level": {"−1.5 to 0 eV": 0.56, "−0.3 to 0 eV": 0.69, "0 to 0.3 eV": 0.74, "0 to 1.5 eV": 1.15}, "shares_at_the_fermi_level_percent": {"Sc 3d": 64, "Ag 4d": 4, "Pd 4d": 2, "the rest": 30}, "states_at_the_fermi_level_per_eV_per_atom_of_its_element": {"Sc 3d": 0.87, "Pd 4d": 0.16, "Ag 4d": 0.067}}, "ground_state": {"method": "r²SCAN", "program": "our DFT code", "energy_above_hull_meV_per_atom": 3, "magnetic_order": "none"}, "notes_on_the_results": {"notes": ["Within 1.5 eV of the Fermi level the density of states, per eV and atom and averaged over about 0.1 eV, is highest (1.84) at +0.60 eV. It stays above half of that from +0.28 to +0.83 eV. Within 1.5 eV of the Fermi level it is lowest (0.26) at −1.40 eV."]}, "run_times": {"this_property": ["Our DFT code, r²SCAN single point with density of states (12 atoms, 384 k-points, 2,250-point k-mesh for the density of states): 62 s on 16 vCPUs (Intel Xeon)."]}}